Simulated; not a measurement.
{"formula": "Sr5Fe3W2O15", "space_group": "I4/m", "property": "band gap", "method": {"name": "HSE06, without phonons or spin–orbit coupling", "program": "dft", "known_error": "In our tests HSE06 and r²SCAN disagreed on which magnets are half-metals, as on Co₂MnSi and Co₂FeSi, and we have no test of one spin's gap against measurement."}, "notes": ["HSE06 exaggerates a metal's splitting of the spins, and can make a half-metal of one that really has no such gap, or no moments.", "The calculation keeps the crystal's symmetry, so it could miss a gap that needs orbitals or charges to order, or atoms to pair.", "The remaining notes are on the crystal's structure and ground state.", "r²SCAN+U can choose the wrong magnetic order, or give one to a crystal that really has none."], "caution": "The crystal's structure or ground state is in some doubt; see the notes after the results.", "values": {"band_gap_eV": 0.0, "gap_of_one_spin_eV": 3.9, "sizes_of_the_largest_moments_within_atomic_spheres_μB": {"Fe": 3.98}}, "structure": {"cell": {"a": 12.448, "c": 7.999}, "sites": [["Sr", "4d", 0, 0.5, 0.25], ["Sr", "16i", 0.095, 0.1922, 0.2387], ["Fe", "2a", 0, 0, 0], ["Fe", "2b", 0, 0, 0.5], ["Fe", "8h", 0.1029, 0.7018, 0], ["W", "8h", 0.2003, 0.4005, 0], ["O", "4e", 0, 0, 0.2558], ["O", "8h", 0.0632, 0.333, 0], ["O", "8h", 0.0671, 0.853, 0], ["O", "8h", 0.1293, 0.5389, 0], ["O", "8h", 0.272, 0.2651, 0], ["O", "8h", 0.3372, 0.473, 0], ["O", "16i", 0.0989, 0.6989, 0.2599]], "relaxed_in": "r²SCAN+U (U = 2.5 eV on Fe and 3 eV on W)", "starting_structure": "a guess, made by putting other elements into another crystal's structure, and relaxing or resizing it with learned potentials"}, "ground_state": {"method": "r²SCAN+U", "program": "dft", "energy_above_hull_meV_per_atom": 8, "band_gap_eV": 0.0, "band_gap_with_spin_orbit_eV": 0.0, "magnetic_order": "ferrimagnetic", "kind_of_order_is_decided_in_this_method": false}, "notes_on_the_results": {"notes": ["The bands touch, cross or nearly do, so any gap is under 0.05 eV.", "The band edges aren't followed once the gap has closed, so how far the bands overlap or have crossed is unknown.", "It is a half-metal in HSE06: the majority spin has a gap of 3.90 eV, with the Fermi level about 2.4 eV above the gap's lower edge.", "In r²SCAN+U it is a half-metal too.", "The remaining notes are on the crystal's structure and ground state.", "The magnetic order is undecided, since the lowest states are too close to rank with confidence.", "The crystal comes out as a metal with its U, which suits insulators: a U favours moments, and an order of charges or orbitals that would open a gap can be missed."]}, "run_times": {"this_property": ["HSE06 single point with band energies, 2 runs (50 atoms, 3×3×3 k-mesh, bands at 3 k-points, spin-polarised): 2.4 to 8.0 min each on 32 vCPUs (Intel Xeon).", "PBEsol+U single point, 2 runs (50 atoms, 2×2×2 k-mesh, spin-polarised): 40 to 56 s each on 4 vCPUs (Intel Xeon).", "PBEsol+U search for the lowest filling of the orbitals (50 atoms, 2×2×2 k-mesh, spin-polarised, light settings): 4.3 min on 16 vCPUs (AMD EPYC).", "Together these used 6.8 vCPU-hours."]}}